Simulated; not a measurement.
{"formula": "LaMnC", "space_group": "P4/nmm", "property": "relaxed structure and formation energy", "method": {"name": "r²SCAN+rVV10", "program": "dft", "known_error": "On layered crystals in our tests, it missed measured formation enthalpies by 0.08 eV per atom and volumes by 1.9% on average. Its competing phases and elements may have used any of our builds. Put on one zero, their energies agreed within 0.13 meV per atom in nine of ten, but about one magnetic run in fifty ended in another state."}, "notes": ["A learned potential took the relaxation's first steps, and DFT finished it. No distortion of lower symmetry was looked for, except any that an order of spins or orbitals brings, so the crystal may be unstable against one.", "The hull is built from a list of measured and predicted phases of these elements, in the same method. Most of those were relaxed by a learned potential and then loosely by DFT, which in a few left the potential's cell as it was.", "In our tests the cohesive energies of 22 transition metals missed by 0.4 eV per atom on average, and a compound carries its elements' errors in proportion.", "The states at the Fermi level are averaged over about 0.1 eV.", "Our list of phases has no other structure of this formula, so none was compared.", "r²SCAN+rVV10 can give a metal moments that are too large, or that the real one lacks, and can choose the wrong order."], "caution": "Some of these results are doubtful; see the notes after them.", "structure": {"origin_choice": 2, "cell": {"a": 3.416, "c": 8.945}, "sites": [["La", "2c", 0.25, 0.25, 0.2899], ["Mn", "2a", 0.75, 0.25, 0], ["C", "2c", 0.25, 0.25, 0.8754]], "relaxed_in": "r²SCAN+rVV10", "before_relaxation": {"source": "a calculated one from the Alexandria database", "space_group": "P4/nmm", "origin_choice": 2, "cell": {"a": 3.403, "c": 8.983}, "sites": [["La", "2c", 0.25, 0.25, 0.2868], ["Mn", "2a", 0.75, 0.25, 0], ["C", "2c", 0.25, 0.25, 0.8785]]}}, "values": {"formation_energy_eV_per_atom": -0.188, "energy_above_hull_meV_per_atom": 50, "cohesive_energy_eV_per_atom": 5.32, "band_gap_eV": 0.0, "states_at_fermi_level_per_eV_per_atom": 0.65, "unenhanced_sommerfeld_coefficient_mJ_per_K2_per_mol_of_atoms": 1.53, "density_g_per_cm3": 6.55, "volume_Å3_per_atom": 17.4, "magnetic_order": "ferromagnetic", "kind_of_order_is_decided_in_this_method": false, "net_moment_μB_per_formula_unit": 1.73, "dimensions_of_bonding": 2, "is_polar": false, "nearest_neighbours_Å": {"Mn–C": 2.04, "La–C": 2.83}, "neighbours": {"La": "4 C at 2.83 Å, 4 Mn at 3.10 Å and 4 La at 3.42 Å [1 more C at 3.71 Å]", "Mn": "4 C at 2.04 Å, 4 Mn at 2.42 Å and 4 La at 3.10 Å [MnC₄ tetrahedron, angles 107 to 114°]", "C": "4 Mn at 2.04 Å and 4 La at 2.83 Å [CMn₄La₄ square antiprism]"}, "lowest_mixture_of_other_formulas": [{"formula": "La11Mn3C18", "space_group": "R-3", "share_of_atoms": 0.593, "formation_energy_eV_per_atom": -0.394, "structure_is_from": "the Materials Project"}, {"formula": "LaMn5", "space_group": "Amm2", "share_of_atoms": 0.333, "formation_energy_eV_per_atom": -0.013, "structure_is_by_analogy": true}, {"formula": "La", "share_of_atoms": 0.074}], "energy_above_that_mixture_meV_per_atom": 50}, "notes_on_the_results": {"notes": ["Through its 4 C, La shares edges with 4 La and 4 Mn, and corners with 4 La (La–C–La 117°) and 8 Mn. Through its 4 C, Mn shares edges with 4 La and 4 Mn, and corners with 8 La and 4 Mn (Mn–C–Mn 114°).", "The strongest bonds, judged by their lengths, form layers, and the shortest contact between those is La–La at 4.47 Å.", "The formation energy is relative to double hcp La, antiferromagnetic δ-Mn (lower in r²SCAN+rVV10 than its usual form) and graphite.", "The relaxed crystal is itself among the listed phases, one from Alexandria.", "The magnetic order is undecided, since the lowest states are too close to rank with confidence."]}, "run_times": {"relaxation_and_ground_state": ["The learned potential PET-OMat, first guess at the structure, which DFT may not use (6 atoms): 8 s on 4 vCPUs (Intel Xeon).", "r²SCAN+rVV10 single point, 11 runs (6 atoms): from 7 s (384 k-points, light settings) to 28 s (384 k-points, spin-polarised, light settings) on 4 vCPUs (Intel Xeon), summing to 3.4 min.", "r²SCAN+rVV10 single point, 12 runs (spin-polarised): from 6 s (12 atoms, 256 k-points, light settings) to 19 s (24 atoms, 128 k-points, light settings) on 16 vCPUs, summing to 2.4 min.", "r²SCAN+rVV10 relaxation, 4 runs (spin-polarised): from 9 s (6 atoms, 384 k-points, 6 steps) to 49 s (12 atoms, 216 k-points, 9 steps) on 16 vCPUs, summing to 1.7 min.", "r²SCAN+rVV10 single point with band energies (6 atoms, 800 k-points, bands at 205 k-points, spin-polarised): 14 s on 16 vCPUs (Intel Xeon).", "Together these used 83 vCPU-minutes."]}}